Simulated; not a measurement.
{"material": "amorphous Ta₀.₈Mg₀.₂O₂.₂ on Si", "family": "amorphous insulators on silicon, germanium and other cubic channels", "design": {"channel": "Si", "host": "Ta", "guest": "Mg", "share": 0.2, "nitrogen": 0}, "what": "one cell of amorphous Ta₀.₈Mg₀.₂O₂.₂", "formula": "Mg6Ta24O66", "method": "Quenched from the melt with the learned potential PET-MAD, which also gave the vibrations, and relaxed with its cell in r²SCAN (our DFT code). The gap with vibrations is from one snapshot, so its difference from the gap at rest is noisy. A gap is at Γ. It passes over one filled level for every 20 anions, and up to as many empty ones that are spread over fewer than ten atoms. The optical permittivity is from r²SCAN in VASP.", "check_against_measurements": {"summary": "This method failed its check, against internal photoemission from one group on 12 channels and photoemission from seven groups on silicon. Between channels, a change in the insulator's conduction edge over the channel's valence edge was 0.68 eV off (root mean square), where 0.5 was allowed and predicting no change gives 0.70. A change of insulator was 0.69 eV off for electrons, against 0.64, and 0.87 for holes, against 0.92. Without silica, both were about twice as far off as predicting no change. Against internal photoemission, the conduction edges of insulators other than silica lay 0.5 eV too low on silicon, on average, and 0.5 eV too high on germanium. Barriers for holes were 0.7 eV too high on average, and Al₂O₃'s and HfO₂'s on silicon 0.9 to 2.3 eV too high. Nine of the alloy channels weren't compared, SiGe among them. The channel's gap, which the barrier for electrons subtracts, is unchecked, as are the density, the permittivity and the bonds.", "properties": {}}, "caveats": ["By our own rule, a cell is partly crystallised if its cations' strongest Bragg peak is over half a perfect crystal's. Glassy ones have 0.15 to 0.4 of it, and some lie between.", "The hybrid's gaps of these glasses can miss those of real films by about 2 eV either way. Silica's is 9.9 eV against a measured 8.9 (Afanas'ev and Stesmans, 2000)."], "quench_ps": 13.8, "partly_crystallised": false, "density_g_cm3": 6.024, "optical_permittivity_zz": 3.509, "gap_ev": {"r2scan": 4.191, "hse06": 5.293, "dielectric_dependent_pbe0": 6.399, "dielectric_dependent_pbe0_with_vibrations": 6.235}, "cations": {"Mg": {"anions_around": 4.333, "median_bond_angstrom": 2.002}, "Ta": {"anions_around": 5.583, "median_bond_angstrom": 1.968}}, "largest_force_left_ev_angstrom": 0.033, "structure_from_learned_potential": {"lattice_angstrom": [[11.495, 0.0, 0.0], [0.0, 11.495, 0.0], [0.0, 0.0, 11.495]], "sites_fractional": [["Ta", 0.8405, 0.3327, 0.1584], ["Ta", 0.9788, 0.8814, 0.4766], ["O", 0.5022, 0.7752, 0.5813], ["Mg", 0.8245, 0.3456, 0.4753], ["O", 0.8783, 0.9994, 0.63], ["O", 0.529, 0.2751, 0.688], ["O", 0.7579, 0.1405, 0.7664], ["Ta", 0.3077, 0.4701, 0.5], ["O", 0.4567, 0.4569, 0.6], ["O", 0.1676, 0.5285, 0.8974], ["O", 0.2956, 0.7775, 0.2525], ["O", 0.2521, 0.7238, 0.6874], ["Ta", 0.6733, 0.2038, 0.9073], ["O", 0.8626, 0.6661, 0.2378], ["O", 0.3345, 0.6193, 0.0559], ["O", 0.417, 0.5577, 0.865], ["O", 0.688, 0.2572, 0.5248], ["O", 0.0114, 0.5457, 0.6805], ["O", 0.078, 0.8396, 0.3544], ["O", 0.5416, 0.1406, 0.9404], ["Mg", 0.5888, 0.7089, 0.7132], ["O", 0.153, 0.2109, 0.541], ["Ta", 0.0257, 0.121, 0.5881], ["O", 0.8179, 0.6136, 0.0025], ["Ta", 0.2158, 0.243, 0.3856], ["O", 0.73, 0.4586, 0.1618], ["Ta", 0.0385, 0.0795, 0.2681], ["O", 0.3871, 0.4895, 0.3113], ["O", 0.9352, 0.949, 0.2135], ["O", 0.8111, 0.8683, 0.4286], ["Mg", 0.7538, 0.1198, 0.5917], ["Ta", 0.3427, 0.7652, 0.5577], ["Ta", 0.5522, 0.8858, 0.2042], ["Ta", 0.8652, 0.6226, 0.6281], ["O", 0.3589, 0.3061, 0.4797], ["O", 0.6829, 0.8025, 0.1568], ["O", 0.6028, 0.0397, 0.1957], ["Ta", 0.8934, 0.0044, 0.0574], ["O", 0.0847, 0.2431, 0.2832], ["O", 0.9597, 0.7342, 0.5507], ["O", 0.7738, 0.0473, 0.9536], ["Ta", 0.5339, 0.301, 0.5233], ["Ta", 0.3458, 0.4548, 0.9889], ["Ta", 0.4659, 0.7002, 0.9688], ["O", 0.2144, 0.4106, 0.0783], ["O", 0.0509, 0.7223, 0.8155], ["O", 0.9655, 0.4243, 0.0969], ["Ta", 0.736, 0.639, 0.1501], ["O", 0.8402, 0.3094, 0.3123], ["O", 0.1277, 0.5902, 0.2135], ["O", 0.4954, 0.7782, 0.8346], ["O", 0.0849, 0.9546, 0.5745], ["O", 0.401, 0.9873, 0.2595], ["Ta", 0.5015, 0.4228, 0.767], ["Ta", 0.665, 0.8483, 0.4956], ["O", 0.9655, 0.0543, 0.4165], ["O", 0.9067, 0.2242, 0.5607], ["O", 0.5118, 0.1561, 0.4275], ["O", 0.7244, 0.7307, 0.605], ["O", 0.5637, 0.838, 0.3619], ["O", 0.3368, 0.217, 0.2679], ["Mg", 0.2958, 0.6139, 0.2331], ["O", 0.8275, 0.6281, 0.7935], ["Ta", 0.9139, 0.7291, 0.911], ["Ta", 0.0917, 0.5269, 0.0747], ["O", 0.5664, 0.2801, 0.2235], ["O", 0.6458, 0.9862, 0.563], ["O", 0.7501, 0.2531, 0.0461], ["O", 0.6089, 0.5477, 0.7499], ["O", 0.2326, 0.497, 0.6405], ["O", 0.6355, 0.3682, 0.8699], ["O", 0.9959, 0.0145, 0.9372], ["O", 0.4627, 0.8273, 0.0792], ["O", 0.1521, 0.9842, 0.1838], ["O", 0.1876, 0.0736, 0.3732], ["Ta", 0.5349, 0.4515, 0.2524], ["Mg", 0.991, 0.773, 0.1968], ["Mg", 0.7076, 0.534, 0.8909], ["O", 0.3183, 0.6379, 0.4623], ["O", 0.8195, 0.5018, 0.5414], ["O", 0.0159, 0.1218, 0.7522], ["O", 0.934, 0.1527, 0.1434], ["O", 0.8839, 0.8354, 0.0398], ["O", 0.0322, 0.6772, 0.0302], ["O", 0.58, 0.4154, 0.4084], ["Ta", 0.1457, 0.6006, 0.7515], ["Ta", 0.8834, 0.0256, 0.7967], ["O", 0.8608, 0.8619, 0.8179], ["Ta", 0.4869, 0.1491, 0.2708], ["O", 0.3818, 0.3505, 0.8648], ["Ta", 0.253, 0.9189, 0.3025], ["O", 0.2968, 0.8894, 0.4704], ["O", 0.1823, 0.4114, 0.4137], ["O", 0.604, 0.6282, 0.0033], ["O", 0.4657, 0.4287, 0.0921], ["O", 0.5929, 0.605, 0.2425]]}, "structure_after_r2scan": {"lattice_angstrom": [[11.599, -0.007, 0.012], [-0.007, 11.359, -0.108], [0.012, -0.108, 11.6]], "sites_fractional": [["Ta", 0.8433, 0.3278, 0.1573], ["Ta", 0.9709, 0.8954, 0.4974], ["O", 0.5029, 0.7906, 0.5906], ["Mg", 0.8291, 0.3496, 0.4745], ["O", 0.881, 0.0032, 0.6361], ["O", 0.5549, 0.2729, 0.6733], ["O", 0.7653, 0.1442, 0.7761], ["Ta", 0.3205, 0.4736, 0.4972], ["O", 0.4658, 0.4531, 0.5989], ["O", 0.1735, 0.5191, 0.8768], ["O", 0.2531, 0.7688, 0.2476], ["O", 0.2529, 0.7299, 0.6812], ["Ta", 0.6767, 0.2019, 0.9145], ["O", 0.8528, 0.6696, 0.2445], ["O", 0.3296, 0.5992, 0.0446], ["O", 0.425, 0.5468, 0.8589], ["O", 0.6933, 0.2489, 0.4976], ["O", 0.0151, 0.5482, 0.6704], ["O", 0.0555, 0.8575, 0.3624], ["O", 0.5436, 0.1376, 0.9305], ["Mg", 0.587, 0.714, 0.7177], ["O", 0.1547, 0.2252, 0.5461], ["Ta", 0.0279, 0.1379, 0.5945], ["O", 0.8132, 0.633, 0.0049], ["Ta", 0.2153, 0.2476, 0.3888], ["O", 0.7326, 0.4582, 0.1577], ["Ta", 0.027, 0.089, 0.2822], ["O", 0.3839, 0.4904, 0.302], ["O", 0.9037, 0.9766, 0.2281], ["O", 0.8087, 0.8748, 0.4384], ["Mg", 0.7561, 0.1312, 0.6012], ["Ta", 0.3455, 0.7754, 0.5584], ["Ta", 0.5499, 0.8742, 0.2087], ["Ta", 0.8659, 0.6275, 0.6336], ["O", 0.3641, 0.3048, 0.4758], ["O", 0.6831, 0.804, 0.1524], ["O", 0.5855, 0.0317, 0.188], ["Ta", 0.8998, 0.0141, 0.061], ["O", 0.0804, 0.251, 0.2942], ["O", 0.9588, 0.7443, 0.5622], ["O", 0.779, 0.0448, 0.9595], ["Ta", 0.5411, 0.2946, 0.5106], ["Ta", 0.3526, 0.4347, 0.9754], ["Ta", 0.465, 0.6865, 0.9697], ["O", 0.2154, 0.373, 0.034], ["O", 0.0585, 0.7254, 0.8143], ["O", 0.9589, 0.408, 0.0711], ["Ta", 0.7333, 0.6342, 0.1512], ["O", 0.8493, 0.3195, 0.3112], ["O", 0.1373, 0.5385, 0.1924], ["O", 0.4968, 0.7759, 0.8459], ["O", 0.0875, 0.9705, 0.582], ["O", 0.3865, 0.9751, 0.2576], ["Ta", 0.5176, 0.4189, 0.759], ["Ta", 0.6636, 0.8558, 0.5061], ["O", 0.9585, 0.071, 0.433], ["O", 0.9043, 0.2397, 0.5786], ["O", 0.5058, 0.1448, 0.4229], ["O", 0.7252, 0.7388, 0.6145], ["O", 0.5683, 0.8424, 0.368], ["O", 0.327, 0.2114, 0.2672], ["Mg", 0.2879, 0.607, 0.2159], ["O", 0.841, 0.6261, 0.7986], ["Ta", 0.9283, 0.7297, 0.9177], ["Ta", 0.0961, 0.4962, 0.0505], ["O", 0.5553, 0.2732, 0.2273], ["O", 0.648, 0.9959, 0.5742], ["O", 0.7375, 0.2437, 0.0631], ["O", 0.6191, 0.5509, 0.7503], ["O", 0.2419, 0.5013, 0.6326], ["O", 0.6471, 0.366, 0.8688], ["O", 0.0006, 0.0318, 0.9408], ["O", 0.4539, 0.7987, 0.098], ["O", 0.1279, 0.9878, 0.189], ["O", 0.1775, 0.076, 0.3775], ["Ta", 0.5289, 0.4492, 0.2469], ["Mg", 0.9507, 0.8071, 0.2265], ["Mg", 0.7153, 0.5379, 0.8901], ["O", 0.3393, 0.6424, 0.4659], ["O", 0.8168, 0.5067, 0.5454], ["O", 0.018, 0.1326, 0.7564], ["O", 0.9403, 0.1655, 0.1422], ["O", 0.9234, 0.8421, 0.053], ["O", 0.0344, 0.6445, 0.0129], ["O", 0.5751, 0.4182, 0.4027], ["Ta", 0.1481, 0.6022, 0.7424], ["Ta", 0.8916, 0.0317, 0.8036], ["O", 0.8747, 0.867, 0.8299], ["Ta", 0.4753, 0.1406, 0.2679], ["O", 0.402, 0.3367, 0.8497], ["Ta", 0.2363, 0.9171, 0.2996], ["O", 0.2872, 0.8859, 0.4613], ["O", 0.1923, 0.4184, 0.4138], ["O", 0.6022, 0.6166, 0.0038], ["O", 0.4645, 0.4149, 0.0875], ["O", 0.5862, 0.6049, 0.2367]]}, "run_times": ["r²SCAN and HSE06 on the channel's crystal in our DFT code (8 atoms): 26 s on 16 vCPUs (Intel Xeon).", "melt, quench and vibrations of the glass with PET-MAD, 6 runs (96 atoms): 1,979 to 2,067 s each on 4 vCPUs (AMD EPYC).", "r²SCAN relaxation of the glass in our DFT code, 6 runs (96 atoms): 147 to 316 s each on 16 vCPUs (AMD EPYC).", "levels of the glass in our DFT code, once with HSE06 and twice with dielectric-dependent PBE0, 6 runs (96 atoms): 260 to 437 s each on 16 vCPUs (AMD EPYC, Intel Xeon).", "melt and quench of the insulator on the channel with PET-MAD, 10 runs (216 atoms): 671 to 1,313 s each on 16 vCPUs (AMD EPYC).", "r²SCAN relaxation of the stack in our DFT code, 10 runs (216 atoms): 101 to 351 s each on 16 vCPUs (AMD EPYC, Intel Xeon)."]}